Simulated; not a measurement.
{"formula": "Pt7Ge", "space_group": "Fm-3m", "property": "relaxed structure and formation energy", "method": {"name": "r²SCAN", "program": "our DFT code", "known_error": "On alloys and other crystals with few anions or none in our tests, it missed measured formation enthalpies by 0.05 eV per atom and volumes by 1.5% on average. Its competing phases and elements may have used one too. Put on one zero, their energies agreed within 0.13 meV per atom in nine of ten, but about one magnetic run in fifty ended in another state."}, "notes": ["A learned potential took the relaxation's first steps, and DFT finished it. No distortion of lower symmetry was looked for, except any that an order of spins or orbitals brings, so the crystal may be unstable against one.", "The hull is built from a list of measured and predicted phases of these elements, in the same method. Most of those were relaxed by a learned potential and then loosely by DFT, which in a few left the potential's cell as it was.", "In our tests the cohesive energies of 22 transition metals missed by 0.4 eV per atom on average, and a compound carries its elements' errors in proportion.", "The states at the Fermi level are averaged over about 0.1 eV.", "A label such as Pt1 counts that element's sites, in the structure's order.", "The formation energy is relative to fcc Pt and diamond Ge.", "Our list of phases has no other structure of this formula, so none was compared."], "caution": "Some of these results are doubtful; see the notes after them.", "values": {"formation_energy_eV_per_atom": -0.123, "energy_above_hull_meV_per_atom": 37, "cohesive_energy_eV_per_atom": 5.58, "band_gap_eV": 0.0, "states_at_fermi_level_per_eV_per_atom": 1.12, "unenhanced_sommerfeld_coefficient_mJ_per_K2_per_mol_of_atoms": 2.65, "density_g_per_cm3": 19.55, "volume_Å3_per_atom": 15.27, "magnetic_order": "none", "formation_energy_with_spin_orbit_eV_per_atom": -0.109, "band_gap_with_spin_orbit_eV": 0.0, "states_at_fermi_level_with_spin_orbit_per_eV_per_atom": 0.93, "dimensions_of_bonding": 3, "is_polar": false, "nearest_neighbours_Å": {"Pt–Ge": 2.78, "Pt–Pt": 2.78}, "neighbours": {"Pt1": "12 Pt at 2.78 Å [cuboctahedron]", "Pt2": "10 Pt at 2.78 Å and 2 Ge at 2.78 Å [cuboctahedron]", "Ge": "12 Pt at 2.78 Å [cuboctahedron]"}, "lowest_mixture_of_other_formulas": [{"formula": "Pt", "share_of_atoms": 0.625}, {"formula": "Pt2Ge", "space_group": "I4/mmm", "share_of_atoms": 0.375, "formation_energy_eV_per_atom": -0.428, "structure_is_by_analogy": true}], "energy_above_that_mixture_meV_per_atom": 37}, "structure": {"cell": {"a": 7.877}, "sites": [["Pt", "4a", 0, 0, 0], ["Pt", "24d", 0, 0.25, 0.25], ["Ge", "4b", 0.5, 0.5, 0.5]], "relaxed_in": "r²SCAN", "before_relaxation": {"source": "a calculated one from the Alexandria database", "space_group": "Fm-3m", "cell": {"a": 7.945}, "sites": [["Pt", "4a", 0, 0, 0], ["Pt", "24d", 0, 0.25, 0.25], ["Ge", "4b", 0.5, 0.5, 0.5]]}}, "notes_on_the_results": {"notes": ["The values with spin–orbit coupling rest on a further run, with no atom moved. All the others leave it out. In our tests on six compounds, our DFT code and VASP differed by 0.01 eV per atom on average in the coupling's effect on the formation energy. The coupling's change in the states at the Fermi level is so large that it may come from a sharp peak in the density of states, and is then unreliable.", "The relaxed crystal is itself among the listed phases, one from Alexandria.", "No lower state came from starting with parallel or opposed spins."]}, "run_times": {"relaxation_and_ground_state": ["The learned potential PET-MAD, first guess at the structure, which DFT may not use (8 atoms): 14 s on 4 vCPUs (AMD EPYC).", "Our DFT code, r²SCAN single point, 11 runs (8 atoms): from 5 s to 11 s (both of those: 7×7×7 k-mesh, spin-polarised, light settings) on 4 vCPUs (AMD EPYC), summing to 80 s.", "Our DFT code, r²SCAN single point, 4 runs (16 atoms, spin-polarised, light settings): from 12 s (256 k-points) to 17 s (216 k-points) on 16 vCPUs (AMD EPYC), summing to 56 s.", "Our DFT code, r²SCAN relaxation (8 atoms, 7×7×7 k-mesh, 5 steps): 8 s on 4 vCPUs (AMD EPYC).", "Our DFT code, r²SCAN single point with band energies (8 atoms, 7×7×7 k-mesh, bands at 72 k-points): 11 s on 4 vCPUs (AMD EPYC).", "Our DFT code, r²SCAN single point with density of states (8 atoms, 6×6×6 k-mesh, 12×12×12 k-mesh for the density of states): 9 s on 4 vCPUs (AMD EPYC).", "Our DFT code, r²SCAN+SOC single point with density of states (8 atoms, 6×6×6 k-mesh, 12×12×12 k-mesh for the density of states): 12 s on 16 vCPUs (AMD EPYC).", "Together these used 26 vCPU-minutes."]}}